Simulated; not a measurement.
{"formula": "YZr", "space_group": "Pbcm", "property": "plasma frequency and Fermi velocity", "method": {"name": "r²SCAN", "program": "The DFT code and BoltzTraP2 26.3.1", "known_error": "In our tests on 28 metals, its plasma frequencies missed the measured ones by 13% in the median and were mostly too high, most of all in the magnets Fe and FeSn, at 1.7 and 2.6 times the measured."}, "notes": ["BoltzTraP2 interpolated the bands from 413 irreducible k-points. The sums over the Fermi surface are at 300 K, without spin–orbit coupling. The plasma frequency is Drude's, unscreened. All electrons are taken to have one mean free path λ, which isn't calculated. Correlations that make electrons heavier are left out.", "These are the figures of the magnetic order that is given, and can change much with that order."], "caution": "The crystal's structure or ground state is in some doubt; see the notes after the results.", "structure": {"cell": {"a": 7.722, "b": 5.608, "c": 5.26}, "sites": [["Y", "4d", 0.1574, 0.0279, 0.25], ["Zr", "4d", 0.4129, 0.5771, 0.25]], "relaxed_in": "r²SCAN", "starting_structure": "a calculated one from the Open Quantum Materials Database"}, "values": {"plasma_frequency_eV": 2.47, "rms_fermi_velocity_1e5_m_per_s": 2.82, "resistivity_times_mean_free_path_1e-16_ohm_m2": 24.0, "lowest_plasma_frequency_eV": 2.21, "highest_plasma_frequency_eV": 2.61, "resistivity_times_mean_free_path_along_best_axis_1e-16_ohm_m2": 21.1, "resistivity_times_mean_free_path_along_worst_axis_1e-16_ohm_m2": 30.1, "spin_polarisation_of_current_percent": 9}, "ground_state": {"method": "r²SCAN", "program": "dft", "energy_above_hull_meV_per_atom": 64, "magnetic_order": "ferromagnetic"}, "notes_on_the_results": {"notes": ["The plasma frequency is 2.61 eV along a, 2.59 along c and 2.21 along b, with a root mean square of 2.47.", "The resistivity times λ is 21.1 × 10⁻¹⁶ Ω m² along a, 22.6 along c and 30.1 along b, with a harmonic mean of 24.0.", "The mean plasma frequency is 1.83 eV for the majority spin and 1.67 eV for the minority spin, which add in squares. In these sums the two spins have 0.46 and 0.38 states per eV and atom, with root-mean-square velocities of 2.81 and 2.83 × 10⁵ m/s. With one relaxation time, the current's spin polarisation is 9%, in favour of the majority spin.", "The remaining notes are on the crystal's structure and ground state.", "Learned potentials relaxed some other structures of this formula and put them higher, and DFT didn't calculate them, so one may still be lower.", "DFT often gives a metal weak moments that the real one lacks, so this one's may not be real."]}, "run_times": {"this_property": ["r²SCAN single point with band energies, 5 runs (8 atoms, 392 k-points, spin-polarised): from 19 s (bands at 320 k-points) to 36 s (bands at 160 k-points) on 16 vCPUs, summing to 2.3 min.", "BoltzTraP2, band interpolation and Boltzmann transport, 3 runs (8 atoms): from 4 s (14 bands, 72 irreducible k-points) to 4 s (17 bands, 413 irreducible k-points) on 4 vCPUs, summing to 12 s.", "Together these used 37 vCPU-minutes."]}}